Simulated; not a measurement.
{"conductor": "Mo (bcc)", "grain_boundary": "asymmetric 33.6° boundary (-2 -13 5)/(-3 -3 2) (Σ33)", "guest": "O", "series": ["One O atom in each repeat of the asymmetric 33.6° boundary (-2 -13 5)/(-3 -3 2) (Σ33) of Mo (bcc)"], "method_of_the_energies": "Plane-wave PAW DFT in our DFT code, at 0 K, without vibrations or spin–orbit coupling. The periodic cell has 282 atoms, and two boundaries about 16 Å apart, which an inversion makes alike. r²SCAN relaxed its atoms (to 0.015 eV/Å, on a coarser mesh, and without the program's test for saddles) and its third vector. The energies are single points on a mesh of 16 k-points in the whole zone, in a single layer along the normal, with a Gaussian smearing of 0.15 eV extrapolated to none, and with the search for lower electronic states on. Those in PBEsol and RPBE are on r²SCAN's structures, scaled evenly to each method's own bulk volume. The plane waves fade out smoothly around 540 eV in r²SCAN, 510 eV in PBEsol and 510 eV in RPBE. The segregation energy is the cost of moving the guest to the boundary from the perfect crystal, so a negative one favours the boundary. In the perfect crystal the guest has the lowest of 3 forms that r²SCAN relaxed, in holes that a learned potential proposed or in an atom's place. That cell is fixed, and has 144 sites and 64 k-points. Any of the host's atoms that are gained or lost count at the bulk's energy. The clean boundary has the same cutoffs and k-points.", "method_of_the_resistance": "Landauer transmission at zero bias between two semi-infinite perfect crystals, from plane-wave PAW DFT in our DFT code, in r²SCAN, PBEsol and LAK (the meta-GGA of Lebeda, Aschebrock and Kümmel), all on one structure. The junction's potential comes from a slab of 407 atoms, with about 15 Å or more of each crystal, k-points that span 38 Å or more, a Gaussian smearing of 0.1 eV and no search for lower electronic states. Each crystal's potential comes from a bulk run of its own. The plane waves fade out smoothly around 540 eV in r²SCAN, 510 eV in PBEsol and 570 eV in LAK. The conductance per area, G, is averaged over the electrons' energies at 300 K, with the atoms at rest, and is summed over 42 inequivalent k-points in r²SCAN, on a fixed mesh of 10×8. With G₁ and G₂ the perfect crystals' ballistic conductances, the specific resistance is 1/G − (1/G₁ + 1/G₂)/2, a formula that takes the arriving electrons' directions to be randomised. 1 fΩ m² is 10⁻¹⁵ Ω m². The junction is one boundary of the periodic cell, cut midway to the next on each side, and not relaxed again. The program's second, refined self-consistent run was left out.", "structure_found_by": "The clean boundary is the lowest that r²SCAN relaxed after a search on learned potentials. The learned potential PET-MAD relaxed one O atom in each of 231 of the boundary's holes, which gave 90 unlike sites that lie within 4 Å of its plane and beside a disturbed atom. This series takes that potential's three lowest, and others spread evenly over its ranks. This one was number 18 from the lowest, and r²SCAN relaxed it, with no annealing. The guests repeat with the cell.", "tests": "For three lone O and C atoms at such boundaries in Ru and Cu, finer meshes at the boundary changed the segregation energy by at most 0.025 eV (2.5%). A finer sum over k-points, with 15 Å of each crystal in place of 11, changed the added resistance by at most 3% of itself. Thicker grains weren't tested with a guest. Without one, grains about 1.7 times as thick changed the resistance by 7% in MoSi2, by 4% in Cu and by under 2% in seven other conductors. On 15 ordered grain boundaries in 11 conductors, 25 Å of each crystal in the slab changed the resistance by at most 0.5%. As a second code, SIESTA with TBtrans repeated 21 of our smaller general boundaries and faults in PBEsol, on the same structures and by the same formula. Of those, 9 had guests, and all were drawn at random. Our DFT code's whole resistance differed from SIESTA's by a median 0.9%, and by at most 19%.", "lab_check": "We found no usable measurement of what a known amount of an impurity adds to a boundary's resistance. On elemental metals' clean boundaries this method missed its lab check, as in earlier studies, since real polycrystals resisted up to several times as much. These energies haven't been compared with measurements.", "geometry": {"chosen": "At random, from the boundaries with unlike planes on the two sides that fit a small periodic cell, are turned by over 15° and lie over 10° from a symmetric one, leaving out those near Σ3 to Σ11. It stands for a general boundary, but isn't a draw from a real film's.", "lower grain": {"plane": "(-2 -13 5)", "along_x": "[-1 -1 -3]"}, "upper grain": {"plane": "(-3 -3 2)", "along_x": "[-1 -1 -3]"}, "disorientation_deg": 33.6, "that_smallest_equivalent_rotation's_axis_from_the_boundary's_normal_deg": 90, "sigma": 33, "largest_strain_of_either_grain_in_the_plane_percent": 0.0, "r²SCAN_lattice_constants_A": [3.151, 3.151, 3.151]}, "guests_per_nm2": 0.72, "segregation_energy_eV": {"r²SCAN": -2.03, "PBEsol": -2.0, "RPBE": -1.85}, "resistance": {"r²SCAN": {"specific_resistance_fOhm_m2": 0.889, "conductance_per_fOhm_m2": 0.5838, "perfect_crystal's_ballistic_conductance_per_fOhm_m2": {"lower grain": 1.22, "upper grain": 1.21}, "percent_of_channels_reflected": {"lower grain": 52.3, "upper grain": 51.6}, "percent_that_must_reflect_for_want_of_a_channel_at_the_same_wavevector_of_this_cell": {"lower grain": 6.0, "upper grain": 4.0}, "change_in_the_resistance_on_every_other_k_point_percent": 1.7}, "PBEsol": {"specific_resistance_fOhm_m2": 0.86, "conductance_per_fOhm_m2": 0.6034, "perfect_crystal's_ballistic_conductance_per_fOhm_m2": {"lower grain": 1.27, "upper grain": 1.24}, "percent_of_channels_reflected": {"lower grain": 52.3, "upper grain": 51.5}, "percent_that_must_reflect_for_want_of_a_channel_at_the_same_wavevector_of_this_cell": {"lower grain": 5.0, "upper grain": 4.0}, "change_in_the_resistance_on_every_other_k_point_percent": 1.8}, "LAK": {"specific_resistance_fOhm_m2": 0.938, "conductance_per_fOhm_m2": 0.5584, "perfect_crystal's_ballistic_conductance_per_fOhm_m2": {"lower grain": 1.18, "upper grain": 1.17}, "percent_of_channels_reflected": {"lower grain": 52.6, "upper grain": 52.1}, "percent_that_must_reflect_for_want_of_a_channel_at_the_same_wavevector_of_this_cell": {"lower grain": 6.0, "upper grain": 5.0}, "change_in_the_resistance_on_every_other_k_point_percent": 1.3}}, "its_range_across_methods_as_percent_of_their_mean": 8.7, "resistivity_that_one_such_boundary_across_a_line_every_10_nm_would_add_uOhm_cm": {"r²SCAN": 8.89, "PBEsol": 8.6, "LAK": 9.38}, "the_clean_boundary": {"r²SCAN_energy_J_m2": 2.08, "specific_resistance_fOhm_m2": {"r²SCAN": 0.838, "PBEsol": 0.813, "LAK": 0.886}}, "added_resistance": {"fOhm_m2": {"r²SCAN": 0.051, "PBEsol": 0.047, "LAK": 0.052}, "as_percent_of_the_clean": {"r²SCAN": 6.1, "PBEsol": 5.8, "LAK": 5.8}, "agreement": "Every method has the resistance rise.", "fOhm_m2_on_every_other_k_point": {"r²SCAN": 0.055, "PBEsol": 0.054, "LAK": 0.054}}, "the_boundary": {"about": "In r²SCAN, against the perfect crystal with as many atoms. An atom is disturbed if its dozen or so nearest neighbours lie, as a root mean square, over 0.27 Å from their places on either side. Those counts, the distances and the holes are of the host's atoms alone. A guest's neighbours reach to 1.25 times its shortest bond to another element, allowing for the atoms' sizes.", "guests": [{"height_over_the_boundary's_plane_A": -0.7, "neighbours_A": [["Mo", 2.11], ["Mo", 2.11], ["Mo", 2.17], ["Mo", 2.17], ["Mo", 2.19], ["Mo", 2.21]], "Voronoi_volume_A3": 10.3, "Bader_charge_e": -1.27}], "the_guest_in_the_bulk": {"sort": "an added atom", "neighbours_A": [["Mo", 1.94], ["Mo", 1.94], ["Mo", 2.12], ["Mo", 2.2], ["Mo", 2.28], ["Mo", 2.42]], "Voronoi_volume_A3": 9.8, "Bader_charge_e": -1.28}, "farthest_that_a_host_atom_moved_A": 0.13, "with_the_guests": {"repeat's_area_A2": 139.7, "excess_volume_A3_per_A2": 0.28, "disturbed_atoms_per_nm2": 31.5, "thickness_of_their_layer_A": 5.4, "change_in_pairs_within_3.8_A_per_nm2": {"Mo–Mo": -10.0}, "shortest_distances_A": {"Mo–Mo": {"here": 2.51, "in_the_bulk": 2.73}}, "roomiest_hole's_distance_to_its_atoms_A": {"here": 2.15, "in_the_bulk": 1.76}}, "clean": {"repeat's_area_A2": 139.7, "excess_volume_A3_per_A2": 0.24, "disturbed_atoms_per_nm2": 31.5, "thickness_of_their_layer_A": 5.3, "change_in_pairs_within_3.8_A_per_nm2": {"Mo–Mo": -8.6}, "shortest_distances_A": {"Mo–Mo": {"here": 2.5, "in_the_bulk": 2.73}}, "roomiest_hole's_distance_to_its_atoms_A": {"here": 2.09, "in_the_bulk": 1.76}}}, "structure": {"repeat_in_the_plane_A": [[10.4499, 0.0, 0.0], [0.0, 13.3676, 0.0]], "lower_crystal": {"fills_the_heights_below_A": 0.0, "vectors_A": [[-5.225, 0.0, 0.0], [0.0, -13.3676, 0.0], [0.475, 5.1985, 0.2239]], "atoms_A": [["Mo", 2.375, 4.085, -0.112]]}, "atoms_between_A": [["Mo", 8.072, 9.284, 0.1], ["Mo", 2.848, 9.287, 0.102], ["Mo", 8.554, 1.112, 0.344], ["Mo", 3.33, 1.114, 0.344], ["Mo", 9.024, 6.313, 0.564], ["Mo", 3.8, 6.314, 0.564], ["Mo", 9.495, 11.511, 0.776], ["Mo", 4.271, 11.512, 0.779], ["Mo", 9.978, 3.343, 1.016], ["Mo", 4.754, 3.343, 1.02], ["Mo", 5.225, 8.538, 1.221], ["Mo", -0.001, 8.541, 1.222], ["Mo", 0.477, 0.374, 1.455], ["Mo", 5.701, 0.372, 1.461], ["Mo", 0.955, 5.569, 1.685], ["Mo", 6.18, 5.567, 1.685], ["Mo", 6.644, 10.769, 1.901], ["Mo", 1.421, 10.772, 1.909], ["Mo", 7.127, 2.603, 2.135], ["Mo", 1.904, 2.604, 2.14], ["Mo", 7.601, 7.793, 2.343], ["Mo", 2.376, 7.796, 2.346], ["Mo", 8.076, 12.999, 2.575], ["Mo", 2.85, 13.002, 2.579], ["Mo", 8.561, 4.823, 2.802], ["Mo", 3.337, 4.826, 2.805], ["Mo", 9.017, 10.026, 3.009], ["Mo", 3.79, 10.029, 3.012], ["Mo", 9.504, 1.862, 3.268], ["Mo", 4.277, 1.864, 3.271], ["Mo", 4.746, 7.05, 3.468], ["Mo", 9.972, 7.05, 3.469], ["Mo", 5.211, 12.252, 3.682], ["Mo", -0.008, 12.249, 3.682], ["Mo", 5.72, 4.083, 3.945], ["Mo", 0.495, 4.087, 3.945], ["Mo", 6.164, 9.274, 4.121], ["Mo", 0.942, 9.275, 4.124], ["Mo", 1.421, 1.119, 4.359], ["Mo", 6.649, 1.113, 4.374], ["Mo", 1.895, 6.29, 4.577], ["Mo", 7.118, 6.29, 4.577], ["Mo", 7.583, 11.502, 4.817], ["Mo", 2.357, 11.513, 4.834], ["Mo", 8.101, 3.371, 5.056], ["Mo", 2.87, 3.365, 5.061], ["Mo", 8.545, 8.54, 5.24], ["Mo", 3.317, 8.539, 5.247], ["Mo", 9.033, 0.373, 5.481], ["Mo", 3.796, 0.384, 5.494], ["Mo", 9.51, 5.543, 5.698], ["Mo", 4.283, 5.534, 5.704], ["Mo", 4.686, 10.747, 5.892], ["Mo", 9.92, 10.742, 5.907], ["Mo", 0.015, 2.639, 6.2], ["Mo", 5.238, 2.635, 6.201], ["Mo", 5.685, 7.811, 6.354], ["Mo", 0.462, 7.82, 6.363], ["Mo", 6.136, 12.978, 6.511], ["Mo", 0.93, 13.003, 6.547], ["Mo", 1.475, 4.804, 6.913], ["Mo", 6.705, 4.794, 6.917], ["Mo", 7.091, 9.949, 7.024], ["Mo", 1.869, 9.964, 7.034], ["Mo", 2.383, 1.972, 7.228], ["Mo", 7.686, 1.969, 7.239], ["Mo", 2.837, 7.068, 7.365], ["Mo", 8.069, 7.077, 7.369], ["Mo", 8.468, 12.309, 7.734], ["Mo", 3.195, 12.425, 7.788], ["Mo", 9.062, 4.051, 8.181], ["Mo", 3.841, 4.047, 8.181], ["Mo", 9.401, 9.109, 8.286], ["Mo", 4.182, 9.091, 8.306], ["Mo", 4.973, 1.09, 8.373], ["Mo", 10.341, 1.08, 8.397], ["O", 6.957, 0.369, 8.412], ["Mo", 5.286, 6.306, 8.437], ["Mo", 0.064, 6.311, 8.44], ["Mo", 5.405, 11.304, 8.589], ["Mo", 0.245, 11.408, 8.609], ["Mo", 2.591, 6.095, 9.665], ["Mo", 7.818, 6.105, 9.672], ["Mo", 2.624, 1.699, 9.738], ["Mo", 7.917, 10.684, 9.742], ["Mo", 2.697, 10.696, 9.746], ["Mo", 7.898, 1.766, 9.785], ["Mo", 1.306, 8.463, 10.005], ["Mo", 6.524, 8.45, 10.01], ["Mo", 1.182, 3.864, 10.016], ["Mo", 6.426, 3.89, 10.067], ["Mo", 6.564, 12.891, 10.375], ["Mo", 1.349, 12.914, 10.385], ["Mo", 4.999, 6.144, 10.954], ["Mo", 10.232, 6.153, 10.956], ["Mo", 10.26, 1.761, 10.968], ["Mo", 5.035, 1.758, 10.987], ["Mo", 10.299, 10.577, 11.024], ["Mo", 5.069, 10.583, 11.03], ["Mo", 3.623, 8.362, 11.514], ["Mo", 8.85, 8.37, 11.516], ["Mo", 3.58, 3.92, 11.531], ["Mo", 8.824, 3.944, 11.555], ["Mo", 3.692, 12.864, 11.575], ["Mo", 8.906, 12.86, 11.581], ["Mo", 2.154, 6.168, 12.236], ["Mo", 7.382, 6.172, 12.239], ["Mo", 2.187, 1.737, 12.305], ["Mo", 7.411, 1.735, 12.31], ["Mo", 7.436, 10.611, 12.318], ["Mo", 2.213, 10.61, 12.319], ["Mo", 6.0, 8.377, 12.89], ["Mo", 0.775, 8.378, 12.89], ["Mo", 0.763, 3.951, 12.901], ["Mo", 5.99, 3.952, 12.902], ["Mo", 6.006, 12.852, 12.967], ["Mo", 0.787, 12.861, 12.969], ["Mo", 4.548, 6.159, 13.58], ["Mo", 9.777, 6.165, 13.584], ["Mo", 9.785, 1.728, 13.616], ["Mo", 4.559, 1.73, 13.617], ["Mo", 9.799, 10.612, 13.626], ["Mo", 4.575, 10.609, 13.626], ["Mo", 3.146, 8.381, 14.247], ["Mo", 8.373, 8.381, 14.247], ["Mo", 3.14, 3.951, 14.253], ["Mo", 8.365, 3.952, 14.258], ["Mo", 8.386, 12.859, 14.278], ["Mo", 3.159, 12.856, 14.281], ["Mo", 6.933, 6.168, 14.925], ["Mo", 1.708, 6.167, 14.926], ["Mo", 1.724, 10.615, 14.95], ["Mo", 6.948, 10.615, 14.953], ["Mo", 1.717, 1.717, 14.959], ["Mo", 6.941, 1.717, 14.96], ["Mo", 0.294, 8.391, 15.601], ["Mo", 5.519, 8.39, 15.603], ["Mo", 5.52, 3.938, 15.606], ["Mo", 0.298, 3.938, 15.606], ["Mo", 5.533, 12.852, 15.63], ["Mo", 0.309, 12.853, 15.633]], "upper_crystal": {"fills_the_heights_above_A": 15.952, "vectors_A": [[0.0, -4.4559, 0.0], [5.225, 0.0, 0.0], [-1.425, 2.2279, 0.6717]], "atoms_A": [["Mo", 10.743, 12.851, 15.616]]}}, "run_times": ["relaxations of the guest in the boundary's holes, on the learned potential PET-MAD (282 atoms): 1,142 s on 32 vCPUs (AMD EPYC).", "r²SCAN relaxation of the boundary with its guest, in our DFT code (282 atoms): 22 s on one H200.", "r²SCAN single points of the grains' perfect crystals, in our DFT code, 2 runs (1 atoms): 9 to 13 s each on one H200.", "r²SCAN relaxation of the clean boundary, in our DFT code (280 atoms): 13 s on one H200.", "relaxations of the guest in the perfect crystal's holes, on the learned potential PET-MAD (145 atoms): 72 s on 32 vCPUs (AMD EPYC).", "r²SCAN relaxation of the guest in the perfect crystal, in our DFT code, 3 runs (144 to 145 atoms): 22 to 33 s each on one H200.", "r²SCAN single point of the perfect supercell, in our DFT code, 2 runs (144 atoms): 8 to 79 s each on one H200.", "r²SCAN single point of the guest in the perfect crystal, in our DFT code (145 atoms): 90 s on one H200.", "PBEsol relaxation of the bulk, in our DFT code (1 atoms): 7 s on 16 vCPUs (AMD EPYC).", "PBEsol single point of the guest in the perfect crystal, in our DFT code (145 atoms): 57 s on one H200.", "PBEsol single point of the perfect supercell, in our DFT code (144 atoms): 38 s on one H200.", "RPBE relaxation of the bulk, in our DFT code (1 atoms): 9 s on 16 vCPUs (AMD EPYC).", "RPBE single point of the guest in the perfect crystal, in our DFT code (145 atoms): 58 s on one H200.", "RPBE single point of the perfect supercell, in our DFT code (144 atoms): 38 s on one H200.", "r²SCAN single point of the bicrystal with its guests, in our DFT code (282 atoms): 160 s on one H200.", "PBEsol single point of the bicrystal with its guests, in our DFT code (282 atoms): 92 s on one H200.", "PBEsol single points of the grains' perfect crystals, in our DFT code (1 atoms): 11 s on one H200.", "RPBE single point of the bicrystal with its guests, in our DFT code (282 atoms): 92 s on one H200.", "RPBE single points of the grains' perfect crystals, in our DFT code (1 atoms): 14 s on one H200.", "r²SCAN single point of the bicrystal, in our DFT code (280 atoms): 155 s on one H200.", "PBEsol single point of the bicrystal, in our DFT code (280 atoms): 84 s on one H200.", "RPBE single point of the bicrystal, in our DFT code (280 atoms): 87 s on one H200.", "r²SCAN transmission in our DFT code, 2 runs (406 to 407 atoms): 482 to 487 s each on one H200.", "PBEsol transmission in our DFT code, 2 runs (406 to 407 atoms): 444 to 446 s each on one H200.", "LAK transmission in our DFT code, 2 runs (406 to 407 atoms): 502 to 528 s each on one H200.", "r²SCAN relaxation of the boundary with its guests taken out again, in our DFT code (280 atoms): 21 s on one H200."]}